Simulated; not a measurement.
{"formula": "H3O2", "space_group": "C2/c", "property": "band gap", "method": {"name": "HSE06, without phonons or spin–orbit coupling, but for the values that name the coupling", "program": "dft", "known_error": "In our tests on crystals of molecules or rare-gas atoms, HSE06's gap was 2 to 4.6 eV narrower than our G₀W₀'s and 3.8 narrower than one measured band gap, though 0.3 above one edge of absorption."}, "notes": ["HSE06's band edges were sought on its k-mesh, at points where the ground state's bands lie at or near their edges, and where its own levels pointed to a narrower gap. So a place that symmetry doesn't fix is usually taken from those bands, and is only rough.", "Coordinates of k are in the reciprocal axes of the conventional cell."], "structure": {"cell": {"a": 8.556, "b": 9.246, "c": 4.324, "beta": 116.48}, "sites": [["H", "8f", 0.1069, 0.1365, 0.0758], ["H", "8f", 0.114, 0.3349, 0.6106], ["H", "8f", 0.185, 0.4735, 0.486], ["O", "8f", 0.0105, 0.1738, 0.5923], ["O", "8f", 0.1948, 0.4175, 0.6891]], "relaxed_in": "r²SCAN+rVV10", "starting_structure": "a calculated one from the Materials Cloud three-dimensional crystals database, as copied in the data set Massive Atomic Diversity"}, "values": {"band_gap_eV": 6.29, "gap_type": "indirect", "valence_top_at": "near k = (0, 0.44, 0)", "conduction_bottom_at": "near k = (0.5, 0, −0.5)", "least_direct_gap_eV": 6.54, "least_direct_gap_at": "near k = (0.59, 0, −0.48)", "band_gap_with_spin_orbit_eV": 6.29}, "ground_state": {"method": "r²SCAN+rVV10", "program": "dft", "energy_above_hull_meV_per_atom": 103, "band_gap_eV": 4.51, "magnetic_order": "none"}, "notes_on_the_results": {"notes": ["Spin–orbit coupling doesn't change the gap in r²SCAN on this structure, and so is taken not to change HSE06's."]}, "run_times": {"this_property": ["HSE06 single point with band energies (20 atoms, 36 k-points, bands at 7 k-points): 14 s on 16 vCPUs (Intel Xeon).", "r²SCAN single point (20 atoms, 75 k-points): 7 s on 4 vCPUs (Intel Xeon).", "r²SCAN single point (20 atoms, 256 k-points): 6 s on 16 vCPUs (Intel Xeon).", "r²SCAN single point with band energies (20 atoms, 75 k-points, bands at 112 k-points): 8 s on 16 vCPUs (Intel Xeon).", "r²SCAN single point with band energies (20 atoms, 75 k-points, bands at 42 k-points): 9 s on 4 vCPUs (Intel Xeon).", "r²SCAN+SOC single point with band energies (20 atoms, 75 k-points, with a search for the band edges over many further k-points): 7 s on 16 vCPUs (Intel Xeon).", "Together these used 10 vCPU-minutes.", "Of these, the runs added for a study of the band edges with spin–orbit coupling (methods run: r²SCAN, r²SCAN+SOC) used 6.7 vCPU-minutes.", "A calculation may also rest on runs that weren't added for it."]}}